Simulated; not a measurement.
{"formula": "ScCu4ZnGa2", "space_group": "R-3m", "property": "optical response and colour of a metal", "method": {"name": "r²SCAN", "program": "dft", "known_error": "In our tests on 21 metals, its reflectance near 633 nm missed the measured one by 4 percentage points in the median, but by 19 to 28 in copper, TiN and AuAl₂, and in an earlier test by 38 in VN."}, "notes": ["The spectrum is that of independent particles, without local fields or spin–orbit coupling. The free electrons' damping isn't calculated, but taken as 0.1 eV. The transitions between bands are smeared by 0.1 eV, and their lifetimes, which would smooth peaks and dips, are left out.", "A reflectance is a flat surface's at normal incidence, and the colour is that of its mirror reflection in daylight. They and ε are means over polarisations. The film is free-standing and has that mean ε, and the sunlight is AM1.5G. The sphere is far smaller than the wavelength, and a value for a range is a mean over photon energy. The dip is the lowest clear local minimum from 390 to 750 nm, and its place is only rough.", "r²SCAN puts the filled d bands of Cu too high, so any transitions from them begin too low, in a true metal by some tenths of an eV.", "The lowest plasmon is taken as the first energy at which ε₁ rises through zero with an ε₂ under 2, or under 5 if that zero is sharp. The strongest peak of energy loss can lie far higher. Over 8 eV ε₁ often grazes zero, so the plasmon can be many eV wide, and another zero could have counted. Its energy hasn't been tested against measurement."], "structure": {"cell": {"a": 4.154, "c": 22.558}, "sites": [["Sc", "3a", 0, 0, 0], ["Cu", "6c", 0, 0, 0.1284], ["Cu", "6c", 0, 0, 0.3941], ["Zn", "3b", 0, 0, 0.5], ["Ga", "6c", 0, 0, 0.2525]], "relaxed_in": "r²SCAN", "starting_structure": "a calculated one from the Alexandria database"}, "values": {"unscreened_plasma_energy_of_free_electrons_eV": 6.44, "least_unscreened_plasma_energy_over_polarisations_eV": 6.3, "polarisation_of_plasmon_and_onset": "none, as they are those of the mean ε", "lowest_plasmon_eV": 14.12, "interband_onset_eV": null, "reflectance_percent": {"450 nm": 51, "550 nm": 49, "633 nm": 57, "650 nm": 60}, "permittivity_at_633_nm": {"ε1": -6.8, "ε2": 12}, "dip_in_reflectance": {"wavelength_nm": 500, "reflectance_percent": 49}, "interband_ε2": {"0.5 eV": 68, "0.75 eV": 28, "1 eV": 20, "1.25 eV": 17, "1.5 eV": 20, "2 eV": 11, "3 eV": 15, "5 eV": 6.0}, "plasmonic_quality_−ε1/ε2_at_633_nm": 0.58, "colour_CIELAB": {"L*": 76, "a*": 4, "b*": 0, "C*": 4}, "sunlight_absorbed_by_an_opaque_piece_percent": 34, "daylight_through_a_10_nm_film_percent": 34, "width_of_hyperbolic_range_eV": 0.0, "absorption_of_a_small_sphere_in_water_um2_per_um3": {"400 to 700 nm": 17, "700 to 1350 nm": 5.2}, "mean_interband_ε2_from_800_to_2500_nm": 26}, "ground_state": {"method": "r²SCAN", "program": "dft", "energy_above_hull_meV_per_atom": 92, "magnetic_order": "none"}, "notes_on_the_results": {"notes": ["The free electrons' plasma energy is 6.44 eV (6.3 across c and 6.7 along c). The mean ε₁ first rises through zero at 2.54 eV, but with an ε₂ of 13 that is too damped to count as a plasmon. The lowest zero that is sharp, or has little loss, is the plasmon at 14.12 eV.", "Up to 8 eV, the mean ε₂ of the transitions between bands has a local peak of 17 at 3.4 eV. It is already over 1 at 0.3 eV, the lowest energy that is looked at, so no onset is given. A clear window, in which it stays under 1 just above the plasmon, is looked for only where the plasmon lies under 5 eV.", "At 633 nm, by axis, ε is −3.4 + 9.8i across c and −14 + 16i along c. Depending on the polarisation, it reflects 50% across c and 71% along c, a contrast of 20 points by the unrounded values.", "The absorption of a small sphere of it in water has no strong, clear peak between 0.5 and 5 eV, but rises to 89 μm² per μm³ by 5 eV. The sphere's plasmon needs ε₁ near −3.5 and a small ε₂.", "From 2.09 eV to 3.34 eV, ε₁ is negative for one polarisation and positive for another. But to count as hyperbolic it has to be larger in size than ε₂ in both, and no such range is 0.05 eV wide. Within that stretch it comes nearest at 2.60 eV, where ε is 4.6 + 14i across c and −8.3 + 12i along c."]}, "run_times": {"this_property": ["r²SCAN single point with independent-particle optics (8 atoms, 578 k-points, 289-point k-mesh for the optics, 105 bands, k·p interpolation between the k-points): 74 s on 4 vCPUs (AMD EPYC)."]}}